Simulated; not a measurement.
{"property": "core-level binding energies and their shifts (XPS)", "surface": "amorphous HfO₂ with 6.7 F per nm²", "species": "EtSH (ethanethiol), adsorbed whole. Its S is bonded to 1 Hf of the surface.", "structure_from": "r²SCAN+rVV10 in our DFT code relaxed it, after a search with a learned potential. It's the lowest structure found in which the adsorbate stays whole, and its reactions, which may lead lower, weren't searched for. In that functional it lies at -1.18 eV from the clean slab and the free adsorbate.", "series": ["Core levels after adsorption of ethyl compounds, EtX, on amorphous HfO₂ with 6.7 F per nm², changing the head group X", "Core levels after adsorption of EtSH on amorphous HfO₂, changing how the surface is ended"], "slab": "The slab was cut from a glass that the learned potential PET-MAD-S 1.6 quenched from the melt, and that r²SCAN+rVV10 relaxed to zero stress. Its lower part is held, and carries three split water molecules. That potential placed the water, and annealed the slab, and r²SCAN+rVV10 then chose among several forms. The top's F atoms took the places of the hydroxyls from four split water molecules. Here its cell has 55 O, 28 Hf, 8 F, 12 H, 2 C and S in all, on 1.19 nm², which makes 0.84 of the added species per nm². This is one patch of 1.2 nm² of one glass, whose sites differ from each other and from other patches'. The clean face is metastable, as a rearranged form of a slab of 97 atoms lies about 0.3 eV lower in r²SCAN+rVV10.", "definition": "A binding energy is the energy that takes one electron out of that atom's core shell, with the other electrons relaxed and the nuclei held, as in the main line of an X-ray photoelectron spectrum (XPS). It counts from the clean face's vacuum level, with the substrate's own lines held where they are on the clean face, as spectra are aligned in practice. A measured spectrum counts from the sample's Fermi level, and so lies several eV lower, so it's the distances between the lines here, the substrate's included, that compare with one. A shift is this line less the other, so that a positive one is a higher binding energy. Its initial-state part is the change in the depth of the shell's Kohn–Sham level without a hole, and its final-state part is the rest, which is negative where the hole is better screened. Satellites, multiplets and vibrations are left out.", "method": "Plane-wave PAW DFT in VASP 6.6.1, in r²SCAN, HSE06 and PBEsol, all on that one structure, with a cutoff of 450 eV, real-space projectors, Gaussian smearing of 0.05 eV, the Γ point, and the Coulomb kernel cut off across the vacuum. The PAW files are O, Hf_sv_GW, F, H, C and S_GW. Each energy is the difference of two self-consistent total energies, with and without the hole (ΔSCF). The hole is spherical and has no spin, and the rest of the core is frozen. The runs have no spin. The electron leaves the slab. Our own classical correction turns the thin slab, with a hole in every cell, into a thick solid with one hole. It treats the hole as a charge in a layered dielectric (after Komsa and Pasquarello, Phys. Rev. Lett. 110, 095505, 2013), whose permittivity is the slab's own answer to a field in r²SCAN. With a hole the bands' fillings are held, with few or no empty bands, so VASP's warnings of too few bands and of their order are expected. The energy is minimised until a step gains under 3 meV, or for at most 16 steps (twice, if those still gain over 30), in PBEsol from the ground state's orbitals, and then in each other functional from the last one's. That aims at the state which grows out of the ground state, though where the hole pulls an empty level down, electrons can drift into it. Charges are Bader's, from critic2, and count the hole's own. They're only a rough guide to a shift, since a hole makes its atom's basin swell, and the border between two atoms of one element moves easily. So a species' gain of Bader electrons overstates what the hole draws from the slab, most of all where its atom is bonded to the surface. A bond here is a distance within about 0.4 Å of the sum of two covalent radii.", "scale": "The calculation gives only differences, so each functional is made to match one measured line of each element, which no shift depends on: S 2p3/2 at 170.2 eV in H2S gas (as given by Jolly, 1980); C 1s at 290.84 eV in CH4 gas (as given by Wang and Chong, 2025); Hf 4f7/2 at 14.2 eV from the Fermi level in hafnium (as given by the X-Ray Data Booklet), with HSE06 made to match r²SCAN on HfCl4 gas instead; F 1s at 694.31 eV in HF gas (as given by Beach, 1985); O 1s at 539.9 eV in H2O gas (as given by Ozaki et al., 2016). ", "known_errors": "Our lab check was on OH, water and small molecules on oxides, half of them on TiO₂. r²SCAN missed 14 measured shifts between two lines of one element in one sample by 0.30 eV on average, or 11% of their mean size (HSE06 by 0.31 eV and PBEsol by 0.29 eV), and by 1.1 at most, and had the right sign in 14 of the 14 of 0.2 eV or more. It missed 4 distances between lines of unlike elements by 0.34 eV on average, or 0.16% (HSE06 by 0.26 eV and PBEsol by 0.53 eV), and by 0.5 at most. That met our own marks. It had no case like this one, with such a species on this sort of substrate, so these values' errors may be larger. A transition metal's own line in a compound is less sure: r²SCAN missed 6 measured shifts of Ti, Cr, Fe and Co between gases by 0.45 eV on average, or 18% (HSE06 by 0.30 eV). The scale of Hf is set in a metallic crystal, and carries over to other materials less well. On such scales r²SCAN's binding energies of gases were off from measurements by -0.1 to +0.1 eV for Sn, -1.2 to -0.3 eV for Ti, -1.1 to -0.3 eV for Cr, +0.3 to +0.4 eV for Fe and +0.2 to +0.9 eV for Co (at most 0.3%), and no other element was tested. A distance between such a line and another element's has that error too, and shifts between like compounds should be surer. On the molecules by which we chose the PAW files, r²SCAN's shifts differed on average from those of all-electron PySCF, whose whole core relaxes, by 0.29 eV for S (6%; 6 molecules; 0.05 eV in the final-state part alone), 0.05 eV for C (1%; 10 molecules; 0.03 eV in the final-state part alone), 0.04 eV for Hf (2%; 3 molecules; 0.25 eV in the final-state part alone), 0.03 eV for F (3%; 8 molecules; 0.01 eV in the final-state part alone) and 0.03 eV for O (2%; 8 molecules; 0.05 eV in the final-state part alone). In tests on a few insulators and semiconductors, a line moved by 0.03 eV on average and 0.16 at most with the holes twice as far apart, at the same coverage (21 holes, in PBEsol); by 0.03 eV on average and 0.10 at most with a thicker slab (9 holes, in PBEsol); by 0.01 eV on average and 0.08 at most with a finer k-mesh (15 holes, in PBEsol); by 0.03 eV on average and 0.13 at most with a cutoff of 600 eV and exact projectors (9 holes, in r²SCAN). Between our thin slabs of one compound, the distance of the substrate's own lines from each other varies by up to about 0.4 eV (0.7 in SrTiO₃). No shift of a surface species from a free molecule was checked against measurements, and such a one also has the error of the face's vacuum level. The lines are for this coverage, and include the field of the species in the other cells. In three PBEsol tests outside metals, a quarter of the coverage moved a line by 0.14 to 0.37 eV, or 14 to 27% of the species' change to the vacuum level. A line also depends on its structure: bonds 0.02 Å shorter moved one molecule's Hf 4f by 0.22 eV.", "substrate": {"about": "Its own lines are of a hole on one atom near the clean slab's middle, which is only 7 Å under its outermost atoms, moved by their initial-state shifts to the mean of that element's atoms there.", "binding_energy_eV": {"Hf 4f7/2": {"r²SCAN": 21.88, "HSE06": 21.89, "PBEsol": 21.55}, "O 1s": {"r²SCAN": 535.63, "HSE06": 535.63, "PBEsol": 535.78}}, "standard_deviation_of_those_atoms'_levels_in_r²SCAN_eV": {"Hf": 0.26, "O": 0.31}, "electronic_permittivity_in_the_slab's_middle_in_r²SCAN": 4.3, "change_of_the_vacuum_level_from_the_clean_face's_in_r²SCAN_eV": -0.67}, "lines": [{"line": "S 2p3/2", "atom": "S1", "which_is": "S in EtSH, bonded to H and C, and to Hf of the surface", "atoms_like_it_with_itself": 1, "bond_lengths_ang": {"H": [1.35], "C": [1.84], "surface Hf": [2.78]}, "height_over_the_clean_face's_outermost_heavy_atom_ang": 0.0, "binding_energy_eV": {"r²SCAN": 169.6, "HSE06": 169.66, "PBEsol": 169.59}, "shifts": [{"from": "free EtSH's S bonded to H and C", "eV": {"r²SCAN": 0.43, "HSE06": 0.47, "PBEsol": 0.37}, "initial-state_part_in_r²SCAN_eV": 1.74, "final-state_part_in_r²SCAN_eV": -1.31}], "in_r²SCAN": {"bader_charge_without_and_with_the_hole_e": [-0.03, -0.06], "species'_gain_of_bader_electrons_with_the_hole": 0.15, "correction_for_the_hole's_images_already_included_eV": 2.94}}, {"line": "C 1s", "atom": "C2", "which_is": "C in EtSH, bonded to 2 H, C and S", "atoms_like_it_with_itself": 1, "bond_lengths_ang": {"H": [1.09, 1.09], "C": [1.52], "S": [1.84]}, "height_over_the_clean_face's_outermost_heavy_atom_ang": 0.8, "binding_energy_eV": {"r²SCAN": 291.48, "HSE06": 291.53, "PBEsol": 291.46}, "shifts": [{"from": "free EtSH's C bonded to 2 H, C and S", "eV": {"r²SCAN": -0.06, "HSE06": -0.03, "PBEsol": -0.13}, "initial-state_part_in_r²SCAN_eV": 0.97, "final-state_part_in_r²SCAN_eV": -1.03}], "in_r²SCAN": {"bader_charge_without_and_with_the_hole_e": [-0.07, -1.07], "species'_gain_of_bader_electrons_with_the_hole": 0.1, "correction_for_the_hole's_images_already_included_eV": 3.04}}, {"line": "C 1s", "atom": "C3", "which_is": "C in EtSH, bonded to 3 H and C", "atoms_like_it_with_itself": 1, "bond_lengths_ang": {"H": [1.09, 1.09, 1.09], "C": [1.52]}, "height_over_the_clean_face's_outermost_heavy_atom_ang": 0.5, "binding_energy_eV": {"r²SCAN": 290.62, "HSE06": 290.64, "PBEsol": 290.58}, "shifts": [{"from": "free EtSH's C bonded to 3 H and C", "eV": {"r²SCAN": -0.29, "HSE06": -0.27, "PBEsol": -0.33}, "initial-state_part_in_r²SCAN_eV": 0.67, "final-state_part_in_r²SCAN_eV": -0.96}], "in_r²SCAN": {"bader_charge_without_and_with_the_hole_e": [0.02, -1.11], "species'_gain_of_bader_electrons_with_the_hole": 0.07, "correction_for_the_hole's_images_already_included_eV": 3.02}}, {"line": "Hf 4f7/2", "atom": "Hf4", "which_is": "surface Hf bonded to 3 O and 3 F, and to S of the species", "atoms_like_it_with_itself": 1, "bond_lengths_ang": {"O": [1.97, 2.01, 2.04], "F": [2.21, 2.21, 2.28], "species S": [2.78]}, "height_over_the_clean_face's_outermost_heavy_atom_ang": -2.7, "binding_energy_eV": {"r²SCAN": 22.5, "HSE06": 22.54, "PBEsol": 22.13}, "shifts": [{"from": "the substrate's own line", "eV": {"r²SCAN": 0.62, "HSE06": 0.65, "PBEsol": 0.58}, "initial-state_part_in_r²SCAN_eV": 0.53, "final-state_part_in_r²SCAN_eV": 0.09}], "in_r²SCAN": {"bader_charge_without_and_with_the_hole_e": [2.65, 2.77], "correction_for_the_hole's_images_already_included_eV": 2.51}}, {"line": "F 1s", "atom": "F5", "which_is": "surface F bonded to Hf", "atoms_like_it_with_itself": 1, "bond_lengths_ang": {"Hf": [1.96]}, "height_over_the_clean_face's_outermost_heavy_atom_ang": -1.8, "binding_energy_eV": {"r²SCAN": 690.28, "HSE06": 690.23, "PBEsol": 690.26}, "in_r²SCAN": {"bader_charge_without_and_with_the_hole_e": [-0.75, 0.01], "correction_for_the_hole's_images_already_included_eV": 2.58}}], "agreement_of_the_functionals": {"shifts_whose_sign_they_agree_on": 3, "shifts_whose_sign_they_disagree_on": 0, "other_shifts_within_0.1_eV_of_zero_in_one_or_more": 1, "their_mean_span": "0.08 eV, or 24% of the shifts' mean size"}, "clean_face's_top_atoms'_binding_energies_in_r²SCAN_eV": ["F bonded to 2 Hf, 1.6 Å deep: 691.22", "Hf bonded to 5 O and F, 3.2 Å deep: 22.53", "F bonded to Hf, 0.0 Å deep: 690.53", "Hf bonded to 6 O and F, 3.5 Å deep: 22.35", "Hf bonded to 5 F and O, 1.8 Å deep: 23.44", "Hf bonded to 3 O and 4 F, 2.7 Å deep: 22.87", "Hf bonded to 4 O and 2 F, 3.4 Å deep: 22.77"], "structure": {"about": "In Å, with z along the outward normal. The atoms with lines are numbered, and the rest of the species and the slab's nearest atoms follow.", "cell_ang": [[11.045, 0.0, 0.0], [-0.301, 10.819, 0.0], [0.0, 0.0, 25.0]], "atoms": ["S1 0.00 0.00 0.00", "C2 -0.98 -1.35 0.77", "C3 -0.34 -2.69 0.48", "Hf4 -0.66 0.10 -2.69", "F5 1.62 -1.74 -1.78", "H -0.92 -3.47 0.99", "H -0.34 -2.91 -0.58", "H 0.69 -2.73 0.85", "H -1.99 -1.29 0.37", "H -0.99 -1.13 1.84", "H -0.81 1.03 0.32", "Hf 2.58 -1.38 -3.45", "O -1.49 1.21 -4.09", "O 1.17 0.29 -3.52", "O -0.82 -1.42 -4.05", "F -0.04 2.11 -2.00", "F -1.98 -1.54 -2.00", "F -2.44 1.17 -1.75", "F -1.05 3.70 -0.04", "F -2.11 5.56 -1.56", "O 2.93 -3.70 -3.74", "O -3.73 -0.36 -3.60", "Hf -3.37 1.77 -3.51", "O 1.72 -1.93 -5.12", "O 4.60 -1.86 -3.28", "Hf -2.74 -2.26 -3.87", "F 0.21 5.63 -2.90", "Hf -0.12 -1.25 -5.97"]}, "run_times": ["the ground state of a slab in VASP, in PBEsol and then r²SCAN and then HSE06, with its answer to a field (106 atoms): 2,027 s on 16 vCPUs (AMD EPYC).", "a core hole of a slab in VASP, in PBEsol and then r²SCAN and then HSE06, 5 runs (106 atoms): 1,148 to 1,849 s each on 16 vCPUs (AMD EPYC, Intel Xeon)."]}